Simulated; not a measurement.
{"formula": "C8H12N2O3", "space_group": "P-1", "property": "spin–orbit splittings at the band edges", "method": {"name": "r²SCAN with spin–orbit coupling", "program": "dft", "known_error": "In our tests on 11 semiconductors with no atom heavier than tellurium, r²SCAN's split-off energies were typically 5% under the measured ones (in Carrier and Wei, arXiv:cond-mat/0403409), while its gaps are usually too narrow, and its spin splittings have had only one test against measurement (Sakano et al., arXiv:1205.3005)."}, "notes": ["The bands, and so the gap, were made self-consistent with spin–orbit coupling, with no atom moved.", "The crystal has an inversion, which with time reversal keeps every level twofold, so no band's spins are split.", "Coordinates of k are in the reciprocal axes of the conventional cell.", "The remaining notes are on the crystal's structure and ground state.", "In a crystal of molecules, the gap in r²SCAN+rVV10 was typically 35 to 45% narrower than by G₀W₀ in our tests."], "structure": {"cell": {"a": 6.789, "b": 7.317, "c": 9.079, "alpha": 97.39, "beta": 93.5, "gamma": 109.06}, "sites": [["C", "2i", 0.1579, 0.2666, 0.0463], ["C", "2i", 0.1972, 0.4411, 0.1414], ["C", "2i", 0.1909, 0.2679, 0.8972], ["C", "2i", 0.2832, 0.8506, 0.3081], ["C", "2i", 0.2723, 0.6164, 0.0858], ["C", "2i", 0.2616, 0.4431, 0.8421], ["C", "2i", 0.3242, 0.0633, 0.3576], ["C", "2i", 0.2928, 0.4536, 0.6827], ["H", "2i", 0.101, 0.1304, 0.0903], ["H", "2i", 0.1633, 0.8192, 0.5703], ["H", "2i", 0.1705, 0.4447, 0.2574], ["H", "2i", 0.1633, 0.1344, 0.8193], ["H", "2i", 0.1726, 0.087, 0.3552], ["H", "2i", 0.2142, 0.8311, 0.7416], ["H", "2i", 0.1992, 0.5312, 0.6336], ["H", "2i", 0.2449, 0.3053, 0.6214], ["H", "2i", 0.3965, 0.1038, 0.4728], ["H", "2i", 0.3797, 0.91, 0.1017], ["H", "2i", 0.4226, 0.1539, 0.2861], ["H", "2i", 0.4567, 0.5304, 0.6697], ["O", "2i", 0.1352, 0.8735, 0.6675], ["O", "2i", 0.2151, 0.7263, 0.3885], ["O", "2i", 0.3705, 0.7833, 0.8888], ["N", "2i", 0.3029, 0.615, 0.9373], ["N", "2i", 0.3213, 0.8022, 0.1642]], "relaxed_in": "r²SCAN+rVV10", "starting_structure": "a measured one from the Crystallography Open Database"}, "values": {"r²SCAN_gap_without_the_coupling_eV": 3.27, "r²SCAN_gap_with_the_coupling_eV": 3.27, "valence_top_at": "zone-boundary point k = (0, 0.5, 0)", "conduction_bottom_at": "zone-boundary point k = (0.5, −0.5, 0.5)", "valence_spin_splitting_meV": 0, "valence_spin_splitting_coefficient_α_eV_Å": 0, "conduction_spin_splitting_meV": 0, "conduction_spin_splitting_coefficient_α_eV_Å": 0}, "ground_state": {"method": "r²SCAN+rVV10", "program": "dft", "energy_above_hull_meV_per_atom": 200, "magnetic_order": "none"}, "notes_on_the_results": {"notes": ["Without the coupling, neither edge is a threefold level that lies clear of the other bands, so no split-off energy is given.", "The remaining notes are on the crystal's structure and ground state.", "Its volume ends 9% smaller and its cell's b ends 7% shorter than in the measured structure from which it began. The calculation leaves out thermal and zero-point expansion."]}, "run_times": {"this_property": ["r²SCAN single point, 2 runs (50 atoms): 6 s (30 k-points) and 17 s (100 k-points) on 16 vCPUs (AMD EPYC).", "r²SCAN single point with band energies, 3 runs (50 atoms, 30 k-points): from 11 s (bands at 15 k-points) to 20 s (bands at 113 k-points) on 16 vCPUs (AMD EPYC), summing to 43 s.", "r²SCAN+SOC single point with band energies (50 atoms, 30 k-points, with a search for the band edges over many further k-points): 18 s on 16 vCPUs (AMD EPYC).", "Together these used 22 vCPU-minutes."]}}